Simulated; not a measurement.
{"formula": "La3NTe3", "space_group": "C2/m", "property": "relaxed structure and formation energy", "method": {"name": "r²SCAN+rVV10", "program": "dft", "known_error": "On compounds with a large volume per atom in our tests, it missed measured formation enthalpies by 0.06 eV per atom and volumes by 1.7% on average. Its competing phases and elements may have used any of our builds. Put on one zero, their energies agreed within 0.13 meV per atom in nine of ten, but about one magnetic run in fifty ended in another state."}, "notes": ["A learned potential took the relaxation's first steps, and DFT finished it. No distortion of lower symmetry was looked for, except any that an order of spins or orbitals brings, so the crystal may be unstable against one.", "The values with spin–orbit coupling rest on a further run, with no atom moved. All the others leave it out.", "The hull is built from a list of measured and predicted phases of these elements, in the same method. Most of those were relaxed by a learned potential and then loosely by DFT, which in a few left the potential's cell as it was.", "A label such as La1 counts that element's sites, in the structure's order.", "The formation energy is relative to double hcp La, N₂ molecules and trigonal Te.", "The gap in r²SCAN+rVV10 is typically 20 to 30% too narrow, by our tests."], "caution": "Some of these results are doubtful; see the notes after them.", "structure": {"cell": {"a": 8.797, "b": 13.007, "c": 7.905, "beta": 102.78}, "sites": [["La", "4i", 0.1031, 0, 0.3371], ["La", "8j", 0.2049, 0.3555, 0.2197], ["N", "4i", 0.1691, 0, 0.6508], ["Te", "4g", 0, 0.1633, 0], ["Te", "4h", 0, 0.2525, 0.5], ["Te", "4i", 0.3895, 0, 0.1541]], "relaxed_in": "r²SCAN+rVV10", "before_relaxation": {"source": "a calculated one from the Alexandria database", "space_group": "C2/m", "cell": {"a": 8.83, "b": 13.102, "c": 7.937, "beta": 102.87}, "sites": [["La", "4i", 0.1019, 0, 0.3366], ["La", "8j", 0.2049, 0.3562, 0.2199], ["N", "4i", 0.1692, 0, 0.6507], ["Te", "4g", 0, 0.1637, 0], ["Te", "4h", 0, 0.2515, 0.5], ["Te", "4i", 0.388, 0, 0.1515]]}}, "values": {"formation_energy_eV_per_atom": -1.879, "energy_above_hull_meV_per_atom": 32, "cohesive_energy_eV_per_atom": 5.45, "band_gap_eV": 1.4, "gap_is_direct": false, "least_direct_gap_eV": 1.62, "density_g_per_cm3": 6.13, "volume_Å3_per_atom": 31.51, "magnetic_order": "none", "formation_energy_with_spin_orbit_eV_per_atom": -1.875, "band_gap_with_spin_orbit_eV": 1.36, "least_direct_gap_with_spin_orbit_eV": 1.58, "dimensions_of_bonding": 3, "is_polar": false, "nearest_neighbours_Å": {"La–N": 2.3, "La–Te": 3.17}, "neighbours": {"La1": "2 N at 2.42 Å (89° apart), 5 Te (1 at 3.17, 2 at 3.37 and 2 at 3.71 Å) and 1 La at 3.46 Å", "La2": "1 N at 2.30 Å and 6 Te at 3.30 to 3.44 Å", "N": "4 La (2 at 2.30 and 2 at 2.42 Å)", "Te1": "6 La (2 at 3.34, 2 at 3.37 and 2 at 3.44 Å)", "Te2": "6 La (2 at 3.33, 2 at 3.42 and 2 at 3.71 Å)", "Te3": "5 La (1 at 3.17, 2 at 3.30 and 2 at 3.44 Å) and 1 Te at 3.44 Å"}, "lowest_mixture_of_other_formulas": [{"formula": "La4N2Te3", "space_group": "Pnma", "share_of_atoms": 0.643, "formation_energy_eV_per_atom": -1.927, "structure_is_from": "the Materials Project"}, {"formula": "La2Te3", "space_group": "Pnma", "share_of_atoms": 0.357, "formation_energy_eV_per_atom": -1.885, "structure_is_by_analogy": true}], "energy_above_that_mixture_meV_per_atom": 32}, "notes_on_the_results": {"notes": ["In a separate calculation of its elastic constants at 0 K, a strain lowered the structure's energy, so it came out mechanically unstable. These values are for it undistorted.", "Through its 2 N and 5 Te, La1 shares faces with 3 La, edges with 7 La, and corners with 6 La. Through its 1 N and 6 Te, La2 shares faces with 3 La, edges with 8 La, and corners with 6 La.", "Another structure of this formula, one built by analogy with a form of Tb₃NTe₃, in space group P2_1/c, lies 3 meV per atom below the crystal, which counts as a tie, and its volume is about 2% larger.", "No moments survive from a start with parallel spins.", "The band gap is indirect, from the zone-boundary point k = (0, 0, 0.5) to a point near k = (0, 0.83, 0). The least direct gap lies at the zone-boundary point k = (0, 0, 0.5). Here k is in the reciprocal axes of the conventional cell."]}, "run_times": {"relaxation_and_ground_state": ["The learned potential PET-MAD, first guess at the structure, which DFT may not use (14 atoms): 9 s on 4 vCPUs (Intel Xeon).", "r²SCAN+rVV10 single point, 2 runs (14 atoms): 11 s (84 k-points) and 12 s (3×3×3 k-mesh, spin-polarised) on 16 vCPUs (AMD EPYC).", "r²SCAN+rVV10 single point (14 atoms, 18 k-points): 17 s on 4 vCPUs (AMD EPYC).", "r²SCAN+rVV10 relaxation (14 atoms, 3×3×3 k-mesh, 7 steps): 12 s on 16 vCPUs (AMD EPYC).", "r²SCAN+rVV10 single point with band energies, 2 runs (14 atoms, 3×3×3 k-mesh): 9 s (bands at 15 k-points) and 14 s (bands at 45 k-points) on 16 vCPUs (AMD EPYC).", "r²SCAN+rVV10 single point with band energies (14 atoms, 3×3×3 k-mesh, bands at 10 k-points): 21 s on 4 vCPUs (AMD EPYC).", "r²SCAN+rVV10+SOC single point with band energies (14 atoms, 18 k-points, bands at 13 k-points): 23 s on 16 vCPUs (AMD EPYC).", "Together these used 25 vCPU-minutes."]}}